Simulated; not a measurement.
{"formula": "SrRhSi", "space_group": "P2_13", "property": "relaxed structure and formation energy", "method": {"name": "r²SCAN", "program": "dft", "known_error": "On alloys and other crystals with few anions or none in our tests, it missed measured formation enthalpies by 0.05 eV per atom and volumes by 1.5% on average. Its competing phases and elements may have used any of our builds. Put on one zero, their energies agreed within 0.13 meV per atom in nine of ten, but about one magnetic run in fifty ended in another state."}, "notes": ["A learned potential took the relaxation's first steps, and DFT finished it. No distortion of lower symmetry was looked for, except any that an order of spins or orbitals brings, so the crystal may be unstable against one.", "The hull is built from a list of measured and predicted phases of these elements, in the same method. Most of those were relaxed by a learned potential and then loosely by DFT, which in a few left the potential's cell as it was.", "In our tests the cohesive energies of 22 transition metals missed by 0.4 eV per atom on average, and a compound carries its elements' errors in proportion.", "The states at the Fermi level are averaged over about 0.1 eV.", "The formation energy is relative to fcc Sr (ferromagnetic in r²SCAN, unlike the real metal; the moments lower that metal by about 8 meV per Sr atom), fcc Rh and diamond Si."], "structure": {"cell": {"a": 6.471}, "sites": [["Sr", "4a", 0.1094, 0.1094, 0.1094], ["Rh", "4a", 0.8406, 0.8406, 0.8406], ["Si", "4a", 0.4037, 0.4037, 0.4037]], "relaxed_in": "r²SCAN", "before_relaxation": {"source": "a calculated one from the Alexandria database", "space_group": "P2_13", "cell": {"a": 6.503}, "sites": [["Sr", "4a", 0.1116, 0.1116, 0.1116], ["Rh", "4a", 0.84, 0.84, 0.84], ["Si", "4a", 0.4051, 0.4051, 0.4051]]}}, "values": {"formation_energy_eV_per_atom": -0.776, "energy_above_hull_meV_per_atom": 71, "cohesive_energy_eV_per_atom": 4.74, "band_gap_eV": 0.0, "states_at_fermi_level_per_eV_per_atom": 0.8, "unenhanced_sommerfeld_coefficient_mJ_per_K2_per_mol_of_atoms": 1.89, "density_g_per_cm3": 5.36, "volume_Å3_per_atom": 22.58, "magnetic_order": "none", "dimensions_of_bonding": 3, "is_polar": false, "nearest_neighbours_Å": {"Rh–Si": 2.32, "Sr–Rh": 3.01}, "neighbours": {"Sr": "4 Rh (1 at 3.01 and 3 at 3.29 Å) and 4 Si (1 at 3.30 and 3 at 3.42 Å) [3 more Si at 3.58 Å]", "Rh": "3 Si at 2.32 Å and 4 Sr (1 at 3.01 and 3 at 3.29 Å)", "Si": "3 Rh at 2.32 Å and 4 Sr (1 at 3.30 and 3 at 3.42 Å) [3 more Sr at 3.58 Å]"}, "shortest_distances_of_other_pairs_Å": {"Sr–Sr": 3.97, "Si–Si": 4.0}, "lowest_mixture_of_other_formulas": [{"formula": "SrRh2Si2", "space_group": "I4/mmm", "share_of_atoms": 0.833, "formation_energy_eV_per_atom": -0.983, "structure_is_by_analogy": true}, {"formula": "Sr", "share_of_atoms": 0.167}], "energy_above_that_mixture_meV_per_atom": 43}, "notes_on_the_results": {"notes": ["The crystal lies 71 meV per atom above another structure of this formula, one from OQMD in space group P4/nmm. That structure has a formation energy of −0.847 eV per atom and 24.9 Å³ per atom, and is listed with 6 atoms in its primitive cell. On its own mesh of k-points, that structure's gap is zero in r²SCAN.", "No lower state came from starting with parallel or opposed spins."]}, "run_times": {"relaxation_and_ground_state": ["The learned potential PET-MAD, first guess at the structure, which DFT may not use (12 atoms): 13 s on 4 vCPUs (AMD EPYC).", "r²SCAN single point, 6 runs (12 atoms): from 15 s (128 k-points, light settings) to 36 s (432 k-points) on 4 vCPUs (Intel Xeon), summing to 2.6 min.", "r²SCAN single point, 5 runs (spin-polarised, light settings): from 15 s to 36 s (both of those: 24 atoms, 64 k-points) on 16 vCPUs, summing to 1.9 min.", "r²SCAN relaxation (12 atoms, 128 k-points, 4 steps): 26 s on 4 vCPUs (Intel Xeon).", "r²SCAN single point with band energies (12 atoms, 250 k-points, bands at 58 k-points): 8 s on 16 vCPUs (AMD EPYC).", "Together these used 46 vCPU-minutes."]}}